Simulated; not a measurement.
{"formula": "BaIn2Te4", "space_group": "P4/nbm", "property": "spin–orbit splittings at the band edges", "method": {"name": "r²SCAN with spin–orbit coupling", "program": "dft", "known_error": "In our tests on 11 semiconductors with no atom heavier than tellurium, r²SCAN's split-off energies were typically 5% under the measured ones (in Carrier and Wei, arXiv:cond-mat/0403409), while its gaps are usually too narrow, and its spin splittings have had only one test against measurement (Sakano et al., arXiv:1205.3005)."}, "notes": ["The bands, and so the gap, were made self-consistent with spin–orbit coupling, with no atom moved.", "The crystal has an inversion, which with time reversal keeps every level twofold, so no band's spins are split.", "The remaining notes are on the crystal's structure and ground state.", "The gap in r²SCAN+rVV10 is typically 20 to 30% too narrow, by our tests.", "With spin–orbit coupling a gap in r²SCAN+rVV10 is usually too narrow, so it needn't be nearer the real one than the gap without."], "values": {"r²SCAN_gap_without_the_coupling_eV": 1.22, "r²SCAN_gap_with_the_coupling_eV": 0.98, "valence_top_at": "Γ", "conduction_bottom_at": "Z", "valence_spin_splitting_meV": 0, "valence_spin_splitting_coefficient_α_eV_Å": 0, "conduction_spin_splitting_meV": 0, "conduction_spin_splitting_coefficient_α_eV_Å": 0}, "structure": {"origin_choice": 2, "cell": {"a": 8.568, "c": 7.141}, "sites": [["Ba", "2a", 0.25, 0.25, 0], ["In", "2c", 0.75, 0.25, 0], ["In", "2d", 0.75, 0.25, 0.5], ["Te", "8m", 0.0703, 0.9297, 0.25]], "relaxed_in": "r²SCAN+rVV10", "starting_structure": "a guess, made by putting other elements into another crystal's structure, and relaxing or resizing it with learned potentials"}, "ground_state": {"method": "r²SCAN+rVV10", "program": "dft", "energy_above_hull_meV_per_atom": 0, "magnetic_order": "none"}, "notes_on_the_results": {"notes": ["Without the coupling, the valence edge at Γ has three levels within 90 meV. With it, the second pair of levels there lies 62 meV lower than the first, and the third 608 meV lower. The closest fit to one threefold level has a split-off energy of 572 meV. That doesn't count as a value, since without the coupling another level lies 344 meV lower, and the coupling here may be strong enough to mingle the two.", "Without the coupling, the conduction edge isn't a threefold level that lies clear of the other bands, so it gets no split-off energy."]}, "run_times": {"this_property": ["r²SCAN single point, 2 runs (14 atoms): 11 s (16 k-points) and 20 s (72 k-points) on 4 vCPUs (AMD EPYC).", "r²SCAN single point with band energies, 2 runs (14 atoms, 16 k-points): 19 s (bands at 15 k-points) and 25 s (bands at 27 k-points) on 4 vCPUs (AMD EPYC).", "r²SCAN+SOC single point with band energies (14 atoms, 16 k-points, with a search for the band edges over many further k-points): 19 s on 16 vCPUs (AMD EPYC).", "Together these used 10 vCPU-minutes."]}}